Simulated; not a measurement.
{"formula": "YSc3O6", "space_group": "P2_1/m", "property": "Seebeck coefficient against doping and temperature", "of": {"carriers": "electrons"}, "method": {"name": "Boltzmann equation at a constant relaxation time, on r²SCAN's bands with spin–orbit coupling", "program": "The DFT code and BoltzTraP2 26.3.1", "known_error": "In our only tests with gaps over 1 eV in r²SCAN, on three oxides and TiCoSb, whose gaps reach 2.2 eV, it fell short of all 14 measured coefficients, typically by a third. Our checks add no k-points between the lines that a note describes, so a value can occasionally be off by several times what they show, above all where many bands cross near an edge, as in a supercell."}, "notes": ["Each mass is that of one parabolic band with as many electrons and the same conductivity or Seebeck coefficient.", "The values without an axis are for grains of all orientations side by side. In so low a symmetry the axes are the conductivity's principal ones, which are found anew at each doping and temperature.", "While one sign of carrier conducts, the coefficient depends on how the relaxation time changes with energy, and not on its length. The second set of values has scattering in proportion to the density of states, which in doped crystals missed measurements by more, nearly always falling short, and sometimes had the wrong sign.", "The highest power factor is sought among the dopings of 10¹⁷ to 10²¹ per cm³ that give the coefficient the carriers' own sign, and leave the Fermi level within 0.5 eV of the gap.", "Doping only moves the Fermi level in the static crystal's bands, which is crude at 10²¹ per cm³. Phonon drag and polarons are left out, and whether the crystal can be so doped or so heated isn't calculated.", "The remaining notes are on the crystal's structure and ground state.", "The gap in r²SCAN is typically 20 to 30% too narrow, by our tests."], "values": {"net_doping_per_cm3": [1e+18, 1e+19, 1e+20, 1e+21], "seebeck_coefficient_microvolt_per_K": {"300 K": [-508, -311, -134, -27], "600 K": [-596, -398, -207, -51], "900 K": [-642, -444, -249, -76]}, "seebeck_coefficient_with_scattering_by_density_of_states_microvolt_per_K": {"300 K": [-462, -267, -98, -15], "600 K": [-548, -350, -163, -38], "900 K": [-597, -400, -207, -58]}, "seebeck_coefficient_by_axis_microvolt_per_K": {"best conducting": {"300 K": [-508, -312, -134, -39], "600 K": [-601, -403, -213, -68], "900 K": [-654, -456, -262, -92]}, "second": {"300 K": [-506, -310, -132, -10], "600 K": [-588, -390, -198, -25], "900 K": [-627, -429, -233, -48]}, "third": {"300 K": [-509, -312, -134, -13], "600 K": [-593, -396, -203, -27], "900 K": [-633, -435, -238, -49]}}, "conductivity_over_relaxation_time_1e18_per_ohm_m_s": {"300 K": [0.026, 0.26, 2.6, 21], "600 K": [0.025, 0.25, 2.5, 19], "900 K": [0.023, 0.23, 2.3, 18]}, "conductivity_over_relaxation_time_by_axis_1e18_per_ohm_m_s": {"best conducting": {"300 K": [0.04, 0.4, 3.9, 35], "600 K": [0.038, 0.38, 3.8, 35], "900 K": [0.037, 0.37, 3.7, 34]}, "second": {"300 K": [0.023, 0.23, 2.3, 15], "600 K": [0.022, 0.22, 2.1, 13], "900 K": [0.019, 0.19, 1.8, 12]}, "third": {"300 K": [0.016, 0.16, 1.6, 11], "600 K": [0.015, 0.15, 1.5, 10], "900 K": [0.014, 0.14, 1.4, 9.2]}}, "fermi_level_above_the_conduction_band_bottom_eV": {"300 K": [-0.09, -0.02, 0.06, 0.29], "600 K": [-0.23, -0.11, 0.03, 0.29], "900 K": [-0.4, -0.21, -0.02, 0.28]}, "conductivity_mass_in_electron_masses": {"300 K": [1.1, 1.1, 1.1, 1.4], "600 K": [1.1, 1.1, 1.1, 1.5], "900 K": [1.2, 1.2, 1.2, 1.5]}, "seebeck_mass_in_electron_masses": {"300 K": [1.1, 1.1, 1.1, 0.9], "600 K": [1.1, 1.1, 1.1, 0.87], "900 K": [1.1, 1.1, 1.0, 0.87]}, "highest_power_factor_over_relaxation_time_1e10_W_per_m_K2_s": {"300 K": 4.6, "600 K": 12, "900 K": 17}, "doping_at_that_power_factor_per_cm3": {"300 K": 1e+20, "600 K": 2e+20, "900 K": 3e+20}, "seebeck_coefficient_at_that_power_factor_microvolt_per_K": {"300 K": -136, "600 K": -152, "900 K": -166}, "gap_of_these_bands_eV": 3.19}, "structure": {"cell": {"a": 8.65, "b": 3.183, "c": 8.791, "beta": 108.04}, "sites": [["Y", "2e", 0.0567, 0.25, 0.1948], ["Sc", "2e", 0.1676, 0.25, 0.5907], ["Sc", "2e", 0.4519, 0.25, 0.3308], ["Sc", "2e", 0.677, 0.25, 0.0091], ["O", "2e", 0.1179, 0.25, 0.9559], ["O", "2e", 0.3975, 0.25, 0.5584], ["O", "2e", 0.465, 0.25, 0.102], ["O", "2e", 0.7219, 0.25, 0.7703], ["O", "2e", 0.7949, 0.25, 0.2573], ["O", "2e", 0.9243, 0.25, 0.5924]], "relaxed_in": "r²SCAN", "starting_structure": "a calculated one from the Alexandria database"}, "ground_state": {"method": "r²SCAN", "program": "dft", "energy_above_hull_meV_per_atom": 42, "magnetic_order": "none"}, "notes_on_the_results": {"notes": ["The bands have a gap of 3.19 eV, against a gap of 3.19 eV without spin–orbit coupling.", "Within 0.3 eV of their bottom, the conduction bands have minima at Γ (one valley).", "The sums count the calculated bands' states within 1.2 eV of the band edges, with BoltzTraP2's limit on the Fermi function's argument (fd._FD_XMAX) set to 60. For the second set, our script finds the mean squared velocity at each energy in bins of 0.005 meV, on up to eight randomly shifted k-meshes.", "BoltzTraP2 interpolated the bands from 393 k-points that symmetry leaves distinct, and misses further points near the edges by about 1 meV. The crystal's lattice planes lie up to 8.4 Å apart, so each k-point near a band edge was put on a line of 12 across the zone, at right angles to those planes. As a check, the sums were repeated with lines of half as many, and with a Fourier series that is smoother from one line to the next, each time with other random shifts. That changes the given tables of Seebeck coefficients and conductivities by 2% or less, with a coefficient's size taken as at least 86 μV/K and at most 500."]}, "run_times": {"this_property": ["r²SCAN+SOC single point with band energies, 5 runs (20 atoms, 48 k-points): from 13 s (bands at 5 k-points) to 2.4 min (bands at 141 k-points) on 16 vCPUs, summing to 5.6 min.", "BoltzTraP2, band interpolation and Boltzmann transport, 3 runs (20 atoms, 12 bands): from 26 s (393 irreducible k-points) to 30 s (213 irreducible k-points) on 4 vCPUs (AMD EPYC), summing to 85 s.", "BoltzTraP2, band interpolation and search for valleys (20 atoms, 12 bands, 116 irreducible k-points): 3 s on 4 vCPUs (AMD EPYC).", "Together these used 96 vCPU-minutes."]}}